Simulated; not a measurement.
{"formula": "Pd3Sn", "space_group": "Pm-3m", "property": "relaxed structure and ground state", "method": {"name": "RPBE", "program": "dft", "in_general": "The crystal is relaxed with density functional theory in a plane-wave PAW code, using RPBE, a GGA functional, with spin. DFT starts from a learned potential's guess (PET-MAD or PET-OMat) where that lies near the starting structure, and from the starting structure too where the guess goes far. A few collinear magnetic orders are tried wherever a moment survives, and the relaxation keeps the starting symmetry unless such an order lowers it. All this is at 0 K, for perfectly ordered crystals, without zero-point energy, spin–orbit coupling, a Hubbard U or long-range dispersion forces."}, "values": {"volume_Å3_per_atom": 16.91, "density_g_per_cm3": 10.75, "formation_energy_eV_per_atom": -0.482, "band_gap_eV": 0.0, "magnetic_order": "none"}, "structure": {"cell": {"a": 4.075}, "sites": [["Pd", "3c", 0, 0.5, 0.5], ["Sn", "1a", 0, 0, 0]], "relaxed_in": "RPBE", "starting_structure": "a measured one from the Crystallography Open Database", "before_relaxation": {"space_group": "Pm-3m", "cell": {"a": 3.967}, "sites": [["Pd", "3c", 0, 0.5, 0.5], ["Sn", "1a", 0, 0, 0]]}}, "measured": ["Measured at an unlisted temperature: a = 3.967 Å (Shelton et al., The Canadian Mineralogist 19, 599, 1981; COD 9004160). The relaxed volume is 8.4% larger."], "notes_on_the_results": {"notes": ["Relaxed Pd₃Sn: space group Pm-3m, 4 atoms in the primitive cell, 16.91 Å³ per atom, 10.75 g/cm³", "Neighbours: Pd has 8 Pd at 2.88 Å and 4 Sn at 2.88 Å [cuboctahedron]. Sn has 12 Pd at 2.88 Å [cuboctahedron].", "Formation energy: −0.482 eV per atom, from fcc Pd (space group Fm-3m, ferromagnetic in RPBE, unlike the real metal) and grey Sn (space group Fd-3m).", "Magnetism: no moments. No lower state came from starting with parallel spins.", "Band gap (RPBE): none, as the valence and conduction bands overlap, by at least 0.56 eV. The density of states at the Fermi level, averaged over about 0.1 eV, is 0.23 per eV per atom."]}, "run_times": {"this_calculation": ["RPBE single point, 4 runs (4 atoms): from 4 s (500 k-points, spin-polarised, light settings) to 6 s (128 k-points, spin-polarised) on 4 vCPUs (Intel Xeon), summing to 18 s.", "RPBE relaxation, 2 runs (4 atoms): 5 s (9×9×9 k-mesh, 5 steps) and 10 s (3,456 k-points, 3 steps) on 4 vCPUs (Intel Xeon).", "RPBE single point with band energies, 4 runs (4 atoms, 686 k-points): from 4 s (bands at 15 k-points) to 9 s (bands at 386 k-points) on 4 vCPUs, summing to 23 s.", "Together these used 3.7 vCPU-minutes."]}}